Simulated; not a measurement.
{"formula": "C17H8Br2O3", "space_group": "C2/c", "property": "electric field gradients and quadrupole couplings", "method": {"name": "r²SCAN+rVV10", "program": "dft", "known_error": "In our tests on 74 crystals, 83 quadrupole couplings of various elements lay typically 10% from the measured ones, and within 25% four times in five, though small ones can be far off."}, "notes": ["The gradients are for atoms at rest. Vzz is the tensor's principal value of largest size. A coupling is the size of eQVzz/h, for the isotope's tabulated quadrupole moment Q (Stone, IAEA, INDC(NDS)-0833, 2021). A site's number counts its element's sites in the structure's order.", "Our tests had no ²H. Where water or a CH₃, NH₃ or NH₄ group turns, a measured coupling is an average, and can be far smaller.", "The remaining notes are on the crystal's structure and ground state.", "In a crystal of molecules, the gap in r²SCAN+rVV10 was typically 35 to 45% narrower than by G₀W₀ in our tests."], "caution": "Some of these results are doubtful; see the notes after them.", "structure": {"cell": {"a": 29.562, "b": 6.203, "c": 7.726, "beta": 106.18}, "sites": [["C", "4e", 0, 0.0037, 0.25], ["C", "8f", 0.0368, 0.1158, 0.6989], ["C", "8f", 0.0534, 0.3228, 0.7234], ["C", "8f", 0.0947, 0.3265, 0.6621], ["C", "8f", 0.0995, 0.1166, 0.6014], ["C", "8f", 0.1295, 0.4798, 0.6626], ["C", "8f", 0.1363, 0.0512, 0.5361], ["C", "8f", 0.1673, 0.4115, 0.6044], ["C", "8f", 0.171, 0.2027, 0.5399], ["H", "8f", 0.0391, 0.4554, 0.7818], ["H", "8f", 0.1274, 0.3583, 0.2118], ["H", "8f", 0.1387, 0.1109, 0.9879], ["H", "8f", 0.2013, 0.1594, 0.4941], ["O", "4e", 0, 0.202, 0.25], ["O", "8f", 0.0645, 0.0117, 0.1237], ["Br", "8f", 0.2179, 0.3945, 0.1161]], "relaxed_in": "r²SCAN+rVV10", "starting_structure": "a measured one from the Crystallography Open Database"}, "values": {"sites": {"C1": {"Vzz_1e21_V_per_m2": 3.65, "asymmetry": 0.11}, "C2": {"Vzz_1e21_V_per_m2": 3.15, "asymmetry": 0.97}, "C3": {"Vzz_1e21_V_per_m2": 2.47, "asymmetry": 0.4}, "C4": {"Vzz_1e21_V_per_m2": 2.09, "asymmetry": 0.25}, "C5": {"Vzz_1e21_V_per_m2": -3.55, "asymmetry": 0.46}, "C6": {"Vzz_1e21_V_per_m2": 2.31, "asymmetry": 0.24}, "C7": {"Vzz_1e21_V_per_m2": 2.36, "asymmetry": 0.19}, "C8": {"Vzz_1e21_V_per_m2": -3.15, "asymmetry": 0.83}, "C9": {"Vzz_1e21_V_per_m2": 2.58, "asymmetry": 0.3}, "H1": {"Vzz_1e21_V_per_m2": 2.86, "asymmetry": 0.06, "isotope": "2H", "quadrupole_coupling_size_MHz": 0.198, "highest_NQR_line_MHz": 0.151}, "H2": {"Vzz_1e21_V_per_m2": 2.88, "asymmetry": 0.06, "isotope": "2H", "quadrupole_coupling_size_MHz": 0.199, "highest_NQR_line_MHz": 0.153}, "H3": {"Vzz_1e21_V_per_m2": 2.89, "asymmetry": 0.05, "isotope": "2H", "quadrupole_coupling_size_MHz": 0.199, "highest_NQR_line_MHz": 0.152}, "H4": {"Vzz_1e21_V_per_m2": 2.84, "asymmetry": 0.07, "isotope": "2H", "quadrupole_coupling_size_MHz": 0.196, "highest_NQR_line_MHz": 0.151}, "O1": {"Vzz_1e21_V_per_m2": -18.3, "asymmetry": 0.11, "isotope": "17O", "quadrupole_coupling_size_MHz": 11.3, "highest_NQR_line_MHz": 3.38}, "O2": {"Vzz_1e21_V_per_m2": 14.4, "asymmetry": 0.31, "isotope": "17O", "quadrupole_coupling_size_MHz": 8.91, "highest_NQR_line_MHz": 2.62}, "Br": {"Vzz_1e21_V_per_m2": 74.4, "asymmetry": 0.09, "Vzz_axis": "towards a neighbouring C", "isotope": "79Br", "quadrupole_coupling_size_MHz": 555, "highest_NQR_line_MHz": 278}}}, "ground_state": {"method": "r²SCAN+rVV10", "program": "dft", "energy_above_hull_meV_per_atom": 304, "magnetic_order": "none"}, "notes_on_the_results": {"notes": ["Among the atoms of Br, Vzz lies along 2 different directions.", "By Löwdin's projections, Br's p orbital along the axis of Vzz holds 1.20 electrons, and the two across it 1.94 each on average. These counts move charge from anions to cations, so they compare only between sites with like neighbours, and to about 0.03 electron. In our tests such counts followed large changes of a gradient, but not always those of about 10%.", "Where the asymmetry is near 1, Vzz's sign and axis say little."]}, "run_times": {"this_property": ["r²SCAN+rVV10 single point with electric field gradients (60 atoms, 64 k-points): 17 s on 16 vCPUs (AMD EPYC).", "r²SCAN+rVV10 single point (60 atoms, 64 k-points): 52 s on 16 vCPUs (Intel Xeon).", "Together these used 18 vCPU-minutes."]}}